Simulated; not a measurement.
{"formula": "Hf3CoSi3", "space_group": "C2/m", "property": "orbital make-up of the electronic states", "method": {"name": "r²SCAN, with Löwdin's projections of the states", "program": "our DFT code", "known_error": "In our tests on 61 crystals, our DFT code and VASP agreed within 0.05 eV on a centre and 1 point on a share nine times in ten, but another choice of orbitals often changes a share by 10 to 60% of itself, and typically moves a centre by 0.1 eV, or by 0.3 for an early metal's d and 0.7 for a metal's p."}, "notes": ["Our DFT code projects the states on free atoms' orbitals, made orthogonal by Löwdin's method, and our own script averages over energy, so counts and shares are approximate.", "A shell's centre is the mean energy of the middle 80% of its filled states, over all its element's atoms, and its marks are the means around their 10% and 90% points. Its count includes its share of the bonds, so a formally empty shell has one too.", "Energies are from the Fermi level, and states are counted down to −12 eV, or −17 for Hf 5d and Si 3p. A shell may have gaps between its marks, so its centre is a mean and needn't be a level. Weight in a distant band can pull a mark far out, and the centre too.", "Densities of states are of both spins, and are converged to about 5%, except beside narrow peaks and in dips. Those at the Fermi level are averaged over about 0.1 eV, so beside a steep edge they take in its tail.", "The rest of the states lies in shells that aren't named, such as most elements' outer s, or in no orbital, as between the atoms. Most metals' empty p shells aren't projected on, so their neighbours' counts and shares take in part of that weight.", "These states are calculated without spin–orbit coupling, which would split Hf 5d.", "The remaining notes are on the crystal's structure and ground state.", "r²SCAN can give a metal moments that are too large, or that the real one lacks, and can choose the wrong order."], "structure": {"cell": {"a": 9.77, "b": 3.821, "c": 12.697, "beta": 110.49}, "sites": [["Hf", "4i", 0.0221, 0, 0.3787], ["Hf", "4i", 0.1055, 0, 0.9191], ["Hf", "4i", 0.2471, 0, 0.2261], ["Co", "4i", 0.2598, 0, 0.5896], ["Si", "4i", 0.3663, 0, 0.4524], ["Si", "4i", 0.3848, 0, 0.9248], ["Si", "4i", 0.46, 0, 0.7618]], "relaxed_in": "r²SCAN", "starting_structure": "a calculated one from the Alexandria database"}, "values": {"filled_shells": {"Hf 5d": {"electrons_per_atom": 3.2, "centre_eV": -2.66, "lower_mark_eV": -7.2, "upper_mark_eV": -0.5}, "Co 3d": {"electrons_per_atom": 8.0, "centre_eV": -2.29, "lower_mark_eV": -4.1, "upper_mark_eV": -0.8}, "Si 3p": {"electrons_per_atom": 3.0, "centre_eV": -3.96, "lower_mark_eV": -7.4, "upper_mark_eV": -1.7}}, "states_at_the_fermi_level_per_eV_per_atom": 0.35, "mean_states_per_eV_per_atom_in_ranges_from_the_fermi_level": {"−1.5 to 0 eV": 0.57, "−0.3 to 0 eV": 0.41, "0 to 0.3 eV": 0.4, "0 to 1.5 eV": 0.43}, "shares_at_the_fermi_level_percent": {"Hf 5d": 59, "Co 3d": 24, "Si 3p": 11, "the rest": 7}, "states_at_the_fermi_level_per_eV_per_atom_of_its_element": {"Hf 5d": 0.48, "Co 3d": 0.6, "Si 3p": 0.089}}, "ground_state": {"method": "r²SCAN", "program": "our DFT code", "energy_above_hull_meV_per_atom": 0, "magnetic_order": "antiferromagnetic"}, "notes_on_the_results": {"notes": ["Within 1.5 eV of the Fermi level the density of states, per eV and atom and averaged over about 0.1 eV, is highest (0.92) at the lower end of that range. Within 1.5 eV of the Fermi level it is lowest (0.35) at the Fermi level."]}, "run_times": {"this_property": ["Our DFT code, r²SCAN single point with density of states (28 atoms, 400 k-points, 2,023-point k-mesh for the density of states, spin-polarised): 12 min on 16 vCPUs (AMD EPYC)."]}}